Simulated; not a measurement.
{"material": "TiGe₂ on AlSb(110)", "family": "semiconductors under one contact", "design": {"semiconductor": "AlSb", "face": "(110)", "contact": "TiGe2"}, "name": "TiGe₂ on AlSb(110)", "semiconductor": "AlSb", "semiconductor_face": "(110)", "contact": "TiGe2", "contact_structure": "C54", "contact_space_group": "Fddd", "spin": "none, so any magnetic order is left out", "terminating_element": null, "segregated_element": null, "method": "Periodic cells of alternating semiconductor and contact, each with two interfaces and its own orientation of the contact, which takes the strain. The learned potential PET-MAD chose each cell's endings and arrangement. Our DFT code then relaxed all but the semiconductor's middle in r²SCAN (PAW, 480 eV). A barrier joins r²SCAN's Fermi level to the bulk's HSE06 band edges through the electrostatic potential in that middle, with spin–orbit coupling in the valence edge. It and the interface energy are means of the cell's two interfaces. The interface energy is against the bulk semiconductor and the strained contact, whose strain energy is the learned potential's, at the chemical potentials given, which are in the middle of any range that is left free, and against the pure element for any added atoms. That with no reservoir has each cell at the potentials that favour it least, of those that the two crystals allow. A relaxation has settled once its forces are under 0.12 eV/Å and the next step promises under 0.03 eV, or once they are under 0.35 eV/Å and two steps have gained under 0.03 eV.", "check_against_measurements": {"summary": "The calculated electron barriers were compared with 84 published values, for cleanly laid metals and a few silicides on 16 semiconductors, and their difference between two semiconductors under one contact was 0.42 eV off (root mean square), or 0.38 eV without two partly finished cases. Diamond, SiC, GaN and ZnO were then set aside, as their barriers had been 0.6 to 1.2 eV off in separate checks of changing the contact, and on the other eleven it was 0.30 eV off, against 0.58 eV for predicting none, with barriers that were 0.16 eV too low on average, and nearly 0.4 eV on ZnS, ZnTe and CdTe. The difference between two contacts on one III–V crystal was worse than predicting none, and so was that between two nitrides or other such compounds on Si or Ge. On Ge, counting a later comparison, six of the seven contacts that were calculated under 0.35 eV measure 0.49 to 0.60. The ordered alloys, InAs, GaSb, AlSb, AlP, BP, BAs, BeTe, CdSe, the polar faces of CdS, compound contacts on any of these but Si and Ge, hole barriers, interface energies and the effect of changing the face are unchecked.", "properties": {"electron barrier": {"bar": "missed, with an error in a change of 0.42 eV, against a bar of 0.40 and 1.50 for predicting no change, once two partly finished cases are counted", "least_change_taken_as_resolved": "0.45 eV"}}, "failed": {"a barrier's change between two contacts on one III–V crystal": "an error in a change of 0.22 eV, against a bar of 0.40 and 0.17 for predicting no change", "a barrier's change between two nitrides or other such compounds on Si or Ge": "an error in a change of 0.36 eV, against a bar of 0.40 and 0.26 for predicting no change"}}, "notes": ["every interface is clean and at 0 K; the search lets the outer 3 to 4 Å of each crystal mix, which for a reactive metal can take up most or all of the contact, as that may be only 11 Å thick", "the search is short and can miss the lowest arrangement, and the barriers have no image lowering or band bending", "the k-mesh is shifted to leave out the zone's centre, so states at a band's very edge aren't sampled; a negative barrier means that the Fermi level lies in the band, and its size is rough", "VASP supplied the band edges' small steps from the k-mesh to the true extrema, and the spin–orbit shift"], "electron_barrier_eV": 0.83, "hole_barrier_eV": 0.74, "hse06_band_gap_eV": 1.57, "interface_energy_J_per_m2": 1.15, "interface_energy_with_no_reservoir_J_per_m2": 1.29, "values_are": "means over the cells", "cells_without_a_result": 0, "barrier_standard_error_eV": 0.07, "barrier_standard_error_is": "from the 0.14 eV by which such a contact's cells usually scatter", "chemical_potentials_against_the_elements_eV": {"Al": -0.27, "Sb": -0.27, "Ti": -0.6, "Ge": -0.3}, "cells": [{"contact_face": "(010)", "contact_strains_percent": [0.1, -2.0], "area_angstrom2": 108.0, "formula": "Al48Ge58Sb48Ti32", "electron_barrier_eV": 0.79, "hole_barrier_eV": 0.78, "interface_energy_J_per_m2": 1.08, "rough_electron_barriers_at_the_semiconductors_upper_and_lower_faces_from_the_field_in_its_middle_eV": [0.89, 0.69], "k_mesh": [4, 2, 1], "largest_force_eV_per_angstrom": 0.097, "relaxation_settled": true, "thickest_mixed_layer_angstrom": 1.0, "contact_atoms": 90, "contact_atoms_over_3.6_angstrom_from_the_semiconductors": 55, "structure_from_the_learned_potential": {"lattice_angstrom": [[-8.74, 0.0, 0.0], [-4.37, -12.361, 0.0], [4.249, 5.231, 39.172]], "species": ["Ti", "Ti", "Ti", "Ti", "Ti", "Ge", "Ge", "Ge", "Ge", "Ge", "Ge", "Ge", "Ge", "Ge", "Ge", "Ti", "Ti", "Ti", "Ti", "Ti", "Ge", "Ge", "Ge", "Ge", "Sb", "Sb", "Al", "Al", "Sb", "Ti", "Al", "Al", "Sb", "Al", "Sb", "Al", "Sb", "Sb", "Al", "Sb", "Al", "Sb", "Sb", "Al", "Sb", "Al", "Al", "Al", "Sb", "Al", "Al", "Al", "Al", "Sb", "Sb", "Sb", "Sb", "Al", "Al", "Al", "Al", "Sb", "Sb", "Sb", "Sb", "Al", "Al", "Al", "Al", "Sb", "Sb", "Sb", "Sb", "Al", "Al", "Al", "Al", "Sb", "Sb", "Sb", "Sb", "Al", "Al", "Al", "Al", "Sb", "Sb", "Sb", "Sb", "Al", "Al", "Al", "Al", "Sb", "Sb", "Sb", "Sb", "Al", "Sb", "Sb", "Al", "Al", "Sb", "Sb", "Al", "Al", "Sb", "Al", "Al", "Sb", "Sb", "Sb", "Al", "Sb", "Ti", "Al", "Sb", "Sb", "Al", "Sb", "Al", "Ge", "Al", "Ge", "Ge", "Ge", "Ti", "Ti", "Ti", "Ti", "Ti", "Ge", "Ge", "Ge", "Ge", "Ge", "Ge", "Ge", "Ge", "Ge", "Ge", "Ti", "Ti", "Ti", "Ti", "Ti", "Ge", "Ge", "Ge", "Ge", "Ge", "Ge", "Ge", "Ge", "Ge", "Ge", "Ti", "Ti", "Ti", "Ti", "Ti", "Ge", "Ge", "Ge", "Ge", "Ge", "Ge", "Ge", "Ge", "Ge", "Ge", "Ti", "Ti", "Ti", "Ti", "Ti", "Ge", "Ge", "Ge", "Ge", "Ge", "Ge", "Ge", "Ge", "Ge", "Ge"], "cartesian_positions_angstrom": [[-1.89, -4.412, -16.444], [-6.297, -6.878, -16.337], [-6.264, -1.928, -16.314], [-6.262, -11.846, -16.293], [-10.685, -9.309, -16.261], [-6.327, -9.377, -15.613], [-6.284, -4.42, -15.599], [-10.684, -6.806, -15.507], [-1.861, -2.011, -15.549], [-10.59, -11.786, -15.525], [-4.148, -8.065, -15.071], [-8.444, -0.633, -15.087], [-4.034, -3.241, -14.932], [-8.554, -5.606, -14.785], [-8.463, -10.637, -14.595], [-4.043, -0.78, -14.45], [-8.38, -8.12, -14.287], [-8.361, -3.112, -14.253], [-4.129, -10.518, -14.129], [-4.122, -5.599, -14.09], [-6.248, -1.788, -13.523], [-6.32, -6.834, -13.459], [-10.662, -9.095, -13.445], [-6.233, -12.263, -13.402], [-1.753, -4.224, -12.502], [-6.366, -9.571, -12.448], [-4.031, -7.81, -12.412], [-8.432, -0.767, -12.373], [-6.359, -4.281, -12.314], [-4.028, -2.73, -12.268], [-9.847, -6.827, -12.389], [-8.945, -12.308, -12.09], [-11.19, -10.995, -11.622], [-2.033, -3.199, -9.956], [-8.64, -1.609, -9.843], [-6.43, -3.133, -9.826], [-4.231, -1.502, -9.787], [-8.962, -7.67, -9.891], [-6.687, -9.089, -9.812], [-4.432, -7.7, -9.709], [-11.071, -9.279, -9.566], [-6.541, -10.781, -7.722], [-2.183, -4.594, -7.678], [-8.753, -0.035, -7.668], [-6.568, -4.661, -7.649], [-8.792, -6.188, -7.672], [-4.354, -6.112, -7.593], [-8.679, -12.328, -7.578], [-10.92, -10.919, -7.532], [-6.555, -3.09, -5.463], [-2.185, -3.09, -5.463], [-6.555, -9.27, -5.463], [-10.925, -9.27, -5.463], [-8.74, -7.725, -5.463], [-4.37, -7.725, -5.463], [-4.37, -1.545, -5.463], [-8.74, -1.545, -5.463], [-4.37, 0.0, -3.278], [0.0, 0.0, -3.278], [-4.37, -6.18, -3.278], [-8.74, -6.18, -3.278], [-6.555, -4.635, -3.278], [-2.185, -4.635, -3.278], [-6.555, -10.816, -3.278], [-10.925, -10.816, -3.278], [-6.555, -9.27, -1.092], [-10.925, -9.27, -1.092], [-2.185, -3.09, -1.092], [-6.555, -3.09, -1.092], [-4.37, -1.545, -1.092], [-8.74, -1.545, -1.092], [-4.37, -7.725, -1.092], [-8.74, -7.725, -1.092], [-4.37, -6.18, 1.092], [-8.74, -6.18, 1.092], [0.0, 0.0, 1.092], [-4.37, 0.0, 1.092], [-6.555, -10.816, 1.092], [-10.925, -10.816, 1.092], [-2.185, -4.635, 1.092], [-6.555, -4.635, 1.092], [-2.185, -3.09, 3.278], [-6.555, -3.09, 3.278], [-10.925, -9.27, 3.278], [-6.555, -9.27, 3.278], [-4.37, -7.725, 3.278], [-8.74, -7.725, 3.278], [-8.74, -1.545, 3.278], [-4.37, -1.545, 3.278], [0.0, 0.0, 5.463], [-4.37, 0.0, 5.463], [-8.74, -6.18, 5.463], [-4.37, -6.18, 5.463], [-2.185, -4.635, 5.463], [-6.555, -4.635, 5.463], [-10.925, -10.816, 5.463], [-6.555, -10.816, 5.463], [-6.562, -9.155, 7.497], [-8.778, -7.737, 7.626], [-4.37, -7.701, 7.641], [-10.958, -9.28, 7.641], [-6.567, -3.103, 7.664], [-8.748, -1.542, 7.683], [-4.354, -1.582, 7.672], [-2.171, -3.139, 7.705], [-8.685, -12.208, 9.707], [-6.553, -10.559, 9.713], [-4.429, -12.243, 9.805], [-8.68, -6.281, 9.844], [-6.563, -4.633, 9.865], [-2.202, -4.816, 9.852], [-10.909, -10.733, 9.862], [-4.432, -6.311, 9.92], [-9.286, -1.696, 11.869], [-6.409, -11.734, 12.06], [-7.111, -3.27, 12.144], [-4.33, -7.96, 12.132], [-8.512, -7.66, 12.217], [-10.743, -9.366, 12.269], [-4.544, -0.6, 12.334], [-2.049, -4.078, 12.431], [-4.132, -11.124, 12.966], [-4.377, -5.531, 13.099], [-8.455, -10.386, 13.396], [-4.326, -3.036, 13.44], [-8.549, -5.181, 13.477], [-6.344, -9.102, 14.024], [-2.202, -1.692, 14.134], [-10.698, -6.55, 14.138], [-10.664, -11.429, 14.252], [-6.38, -4.144, 14.492], [-6.322, -6.661, 14.756], [-6.552, -1.584, 14.716], [-6.318, -11.609, 14.818], [-10.816, -8.978, 14.966], [-2.027, -4.105, 15.078], [-8.611, -2.812, 15.538], [-4.218, -10.278, 15.509], [-8.559, -7.82, 15.53], [-4.234, -0.41, 15.609], [-4.194, -5.432, 15.666], [-8.579, -10.286, 16.249], [-8.552, -5.345, 16.279], [-4.236, -2.885, 16.296], [-8.613, -0.382, 16.409], [-4.178, -7.859, 16.449], [-10.762, -11.518, 17.017], [-6.404, -9.076, 16.956], [-10.705, -6.597, 17.024], [-6.412, -4.108, 17.133], [-2.063, -1.641, 17.04], [-10.74, -9.059, 17.802], [-6.38, -6.617, 17.804], [-2.018, -4.117, 17.836], [-6.413, -1.622, 17.777], [-6.413, -11.532, 17.804], [-8.566, -7.819, 18.482], [-4.205, -5.357, 18.481], [-8.584, -2.869, 18.482], [-4.225, -0.408, 18.485], [-4.207, -10.301, 18.422], [-8.572, -10.296, 19.178], [-4.196, -7.836, 19.222], [-8.572, -5.351, 19.19], [-4.23, -2.879, 19.196], [-8.589, -0.402, 19.218], [-10.76, -11.533, 19.931], [-6.387, -9.06, 19.96], [-10.758, -6.587, 19.997], [-6.399, -4.108, 19.994], [-2.045, -1.645, 19.977], [-6.405, -1.63, 20.719], [-6.388, -11.531, 20.684], [-10.75, -9.064, 20.688], [-6.383, -6.587, 20.698], [-2.037, -4.118, 20.697], [-4.206, -0.418, 21.38], [-4.195, -10.304, 21.332], [-8.569, -7.822, 21.354], [-4.22, -5.34, 21.378], [-8.59, -2.886, 21.369], [-8.546, -10.307, 22.099], [-4.198, -7.823, 22.064], [-8.573, -5.356, 22.165], [-4.246, -2.884, 22.164], [-8.604, -0.401, 22.139]]}, "structure_relaxed_in_r2scan": {"lattice_angstrom": [[-8.74, 0.0, 0.0], [-4.37, -12.361, 0.0], [4.249, 5.229, 39.178]], "species": ["Ti", "Ti", "Ti", "Ti", "Ti", "Ge", "Ge", "Ge", "Ge", "Ge", "Ge", "Ge", "Ge", "Ge", "Ge", "Ti", "Ti", "Ti", "Ti", "Ti", "Ge", "Ge", "Ge", "Ge", "Sb", "Sb", "Al", "Al", "Sb", "Ti", "Al", "Al", "Sb", "Al", "Sb", "Al", "Sb", "Sb", "Al", "Sb", "Al", "Sb", "Sb", "Al", "Sb", "Al", "Al", "Al", "Sb", "Al", "Al", "Al", "Al", "Sb", "Sb", "Sb", "Sb", "Al", "Al", "Al", "Al", "Sb", "Sb", "Sb", "Sb", "Al", "Al", "Al", "Al", "Sb", "Sb", "Sb", "Sb", "Al", "Al", "Al", "Al", "Sb", "Sb", "Sb", "Sb", "Al", "Al", "Al", "Al", "Sb", "Sb", "Sb", "Sb", "Al", "Al", "Al", "Al", "Sb", "Sb", "Sb", "Sb", "Al", "Sb", "Sb", "Al", "Al", "Sb", "Sb", "Al", "Al", "Sb", "Al", "Al", "Sb", "Sb", "Sb", "Al", "Sb", "Ti", "Al", "Sb", "Sb", "Al", "Sb", "Al", "Ge", "Al", "Ge", "Ge", "Ge", "Ti", "Ti", "Ti", "Ti", "Ti", "Ge", "Ge", "Ge", "Ge", "Ge", "Ge", "Ge", "Ge", "Ge", "Ge", "Ti", "Ti", "Ti", "Ti", "Ti", "Ge", "Ge", "Ge", "Ge", "Ge", "Ge", "Ge", "Ge", "Ge", "Ge", "Ti", "Ti", "Ti", "Ti", "Ti", "Ge", "Ge", "Ge", "Ge", "Ge", "Ge", "Ge", "Ge", "Ge", "Ge", "Ti", "Ti", "Ti", "Ti", "Ti", "Ge", "Ge", "Ge", "Ge", "Ge", "Ge", "Ge", "Ge", "Ge", "Ge"], "cartesian_positions_angstrom": [[-1.885, -4.403, -16.44], [-6.306, -6.862, -16.31], [-6.258, -1.926, -16.299], [-6.278, -11.831, -16.252], [-10.652, -9.309, -16.255], [-6.321, -9.355, -15.645], [-6.274, -4.406, -15.627], [-10.67, -6.806, -15.485], [-1.873, -1.995, -15.605], [-10.622, -11.788, -15.552], [-4.144, -8.063, -15.087], [-8.469, -0.635, -15.046], [-4.0, -3.24, -14.962], [-8.541, -5.58, -14.82], [-8.482, -10.622, -14.751], [-4.065, -0.786, -14.443], [-8.39, -8.118, -14.29], [-8.372, -3.102, -14.221], [-4.143, -10.498, -14.128], [-4.102, -5.601, -14.113], [-6.243, -1.828, -13.525], [-6.299, -6.823, -13.509], [-10.654, -9.148, -13.442], [-6.277, -12.194, -13.369], [-1.71, -4.205, -12.459], [-6.414, -9.561, -12.453], [-4.013, -7.79, -12.437], [-8.452, -0.718, -12.363], [-6.291, -4.288, -12.314], [-3.978, -2.705, -12.322], [-9.921, -6.84, -12.429], [-8.852, -12.3, -12.063], [-11.132, -11.04, -11.61], [-2.042, -3.213, -9.929], [-8.654, -1.614, -9.836], [-6.434, -3.133, -9.842], [-4.227, -1.524, -9.778], [-8.989, -7.656, -9.908], [-6.707, -9.084, -9.814], [-4.451, -7.683, -9.741], [-11.09, -9.279, -9.58], [-6.553, -10.778, -7.715], [-2.178, -4.603, -7.654], [-8.762, -0.032, -7.671], [-6.56, -4.659, -7.654], [-8.784, -6.194, -7.68], [-4.344, -6.128, -7.609], [-8.692, -12.326, -7.583], [-10.932, -10.909, -7.537], [-6.555, -3.09, -5.463], [-2.185, -3.09, -5.463], [-6.555, -9.27, -5.463], [-10.925, -9.27, -5.463], [-8.74, -7.725, -5.463], [-4.37, -7.725, -5.463], [-4.37, -1.545, -5.463], [-8.74, -1.545, -5.463], [-4.37, 0.0, -3.278], [0.0, 0.0, -3.278], [-4.37, -6.18, -3.278], [-8.74, -6.18, -3.278], [-6.555, -4.635, -3.278], [-2.185, -4.635, -3.278], [-6.555, -10.816, -3.278], [-10.925, -10.816, -3.278], [-6.555, -9.27, -1.092], [-10.925, -9.27, -1.092], [-2.185, -3.09, -1.092], [-6.555, -3.09, -1.092], [-4.37, -1.545, -1.092], [-8.74, -1.545, -1.092], [-4.37, -7.725, -1.092], [-8.74, -7.725, -1.092], [-4.37, -6.18, 1.092], [-8.74, -6.18, 1.092], [0.0, 0.0, 1.092], [-4.37, 0.0, 1.092], [-6.555, -10.816, 1.092], [-10.925, -10.816, 1.092], [-2.185, -4.635, 1.092], [-6.555, -4.635, 1.092], [-2.185, -3.09, 3.278], [-6.555, -3.09, 3.278], [-10.925, -9.27, 3.278], [-6.555, -9.27, 3.278], [-4.37, -7.725, 3.278], [-8.74, -7.725, 3.278], [-8.74, -1.545, 3.278], [-4.37, -1.545, 3.278], [0.0, 0.0, 5.463], [-4.37, 0.0, 5.463], [-8.74, -6.18, 5.463], [-4.37, -6.18, 5.463], [-2.185, -4.635, 5.463], [-6.555, -4.635, 5.463], [-10.925, -10.816, 5.463], [-6.555, -10.816, 5.463], [-6.554, -9.18, 7.518], [-8.769, -7.736, 7.622], [-4.37, -7.707, 7.625], [-10.949, -9.282, 7.643], [-6.568, -3.084, 7.663], [-8.753, -1.524, 7.681], [-4.35, -1.568, 7.678], [-2.169, -3.136, 7.712], [-8.678, -12.19, 9.711], [-6.553, -10.537, 9.764], [-4.434, -12.241, 9.823], [-8.706, -6.282, 9.854], [-6.58, -4.635, 9.843], [-2.226, -4.815, 9.848], [-10.907, -10.726, 9.866], [-4.446, -6.321, 9.91], [-9.299, -1.774, 11.818], [-6.361, -11.797, 12.109], [-7.09, -3.311, 12.148], [-4.379, -7.979, 12.083], [-8.509, -7.649, 12.222], [-10.768, -9.335, 12.286], [-4.51, -0.581, 12.335], [-2.076, -4.126, 12.446], [-4.072, -11.272, 13.04], [-4.428, -5.564, 13.116], [-8.425, -10.36, 13.363], [-4.318, -3.026, 13.429], [-8.54, -5.184, 13.496], [-6.344, -9.108, 14.069], [-2.182, -1.691, 14.142], [-10.691, -6.523, 14.148], [-10.628, -11.413, 14.25], [-6.361, -4.131, 14.518], [-6.335, -6.672, 14.836], [-6.548, -1.549, 14.729], [-6.334, -11.603, 14.855], [-10.84, -8.943, 14.936], [-1.992, -4.096, 15.098], [-8.593, -2.798, 15.545], [-4.223, -10.248, 15.504], [-8.571, -7.801, 15.575], [-4.225, -0.416, 15.627], [-4.159, -5.432, 15.665], [-8.58, -10.283, 16.194], [-8.555, -5.342, 16.286], [-4.247, -2.883, 16.233], [-8.606, -0.363, 16.371], [-4.195, -7.848, 16.444], [-10.756, -11.51, 17.017], [-6.418, -9.067, 17.042], [-10.711, -6.593, 17.068], [-6.411, -4.085, 17.161], [-2.05, -1.658, 17.068], [-10.742, -9.057, 17.798], [-6.39, -6.583, 17.768], [-2.014, -4.125, 17.864], [-6.41, -1.596, 17.758], [-6.408, -11.54, 17.769], [-8.568, -7.813, 18.483], [-4.21, -5.362, 18.496], [-8.581, -2.849, 18.448], [-4.213, -0.41, 18.499], [-4.205, -10.286, 18.41], [-8.571, -10.295, 19.159], [-4.196, -7.831, 19.226], [-8.569, -5.338, 19.197], [-4.225, -2.877, 19.178], [-8.586, -0.384, 19.217], [-10.753, -11.529, 19.932], [-6.39, -9.052, 19.942], [-10.761, -6.588, 20.011], [-6.391, -4.1, 20.008], [-2.038, -1.638, 19.969], [-6.409, -1.62, 20.737], [-6.383, -11.524, 20.671], [-10.762, -9.068, 20.71], [-6.394, -6.582, 20.718], [-2.04, -4.109, 20.709], [-4.201, -0.407, 21.396], [-4.201, -10.301, 21.348], [-8.566, -7.829, 21.339], [-4.218, -5.335, 21.42], [-8.592, -2.878, 21.354], [-8.541, -10.301, 22.097], [-4.207, -7.821, 22.052], [-8.575, -5.357, 22.15], [-4.237, -2.869, 22.121], [-8.594, -0.402, 22.119]]}}, {"contact_face": "(010)", "contact_strains_percent": [-0.1, -1.8], "area_angstrom2": 108.0, "formula": "Al48Ge56Sb48Ti30", "electron_barrier_eV": 0.99, "hole_barrier_eV": 0.58, "interface_energy_J_per_m2": 1.06, "k_mesh": [4, 2, 1], "largest_force_eV_per_angstrom": 0.104, "relaxation_settled": true, "thickest_mixed_layer_angstrom": 0.0, "contact_atoms": 86, "contact_atoms_over_3.6_angstrom_from_the_semiconductors": 56, "structure_from_the_learned_potential": {"lattice_angstrom": [[-8.74, 0.0, 0.0], [-4.37, -12.361, 0.0], [-2.213, 3.363, 39.006]], "species": ["Ti", "Ti", "Ti", "Ti", "Ti", "Ge", "Ge", "Ge", "Ge", "Ge", "Ge", "Ge", "Ge", "Ge", "Ge", "Ti", "Ti", "Ti", "Ti", "Ti", "Ge", "Ge", "Ge", "Al", "Sb", "Al", "Al", "Al", "Sb", "Sb", "Sb", "Sb", "Al", "Sb", "Sb", "Al", "Sb", "Al", "Al", "Al", "Al", "Sb", "Sb", "Al", "Sb", "Al", "Sb", "Al", "Al", "Al", "Al", "Sb", "Sb", "Sb", "Sb", "Al", "Al", "Al", "Al", "Sb", "Sb", "Sb", "Sb", "Al", "Al", "Al", "Al", "Sb", "Sb", "Sb", "Sb", "Al", "Al", "Al", "Al", "Sb", "Sb", "Sb", "Sb", "Al", "Al", "Al", "Al", "Sb", "Sb", "Sb", "Sb", "Al", "Al", "Al", "Al", "Sb", "Sb", "Sb", "Sb", "Sb", "Al", "Sb", "Al", "Sb", "Al", "Sb", "Al", "Al", "Sb", "Sb", "Al", "Al", "Al", "Sb", "Sb", "Al", "Sb", "Al", "Sb", "Sb", "Al", "Al", "Sb", "Ge", "Ge", "Ge", "Ge", "Ti", "Ti", "Ti", "Ti", "Ti", "Ge", "Ge", "Ge", "Ge", "Ge", "Ge", "Ge", "Ge", "Ge", "Ti", "Ti", "Ti", "Ti", "Ti", "Ge", "Ge", "Ge", "Ge", "Ge", "Ge", "Ge", "Ge", "Ge", "Ge", "Ti", "Ti", "Ti", "Ti", "Ti", "Ge", "Ge", "Ge", "Ge", "Ge", "Ge", "Ge", "Ge", "Ge", "Ge", "Ti", "Ti", "Ti", "Ti", "Ti", "Ge", "Ge", "Ge", "Ge", "Ge", "Ge", "Ge", "Ge", "Ge", "Ge"], "cartesian_positions_angstrom": [[-1.971, -5.151, -16.155], [-6.298, -7.593, -16.102], [-10.664, -10.029, -16.08], [-1.928, -0.136, -16.101], [-6.338, -2.661, -16.09], [-4.108, -1.433, -15.406], [-8.564, -3.91, -15.328], [-8.495, -8.809, -15.185], [-4.053, -11.277, -15.166], [-4.124, -6.337, -15.114], [-6.265, -10.05, -14.935], [-6.374, -5.122, -14.879], [-10.648, -7.559, -14.715], [-1.983, -2.855, -14.518], [-6.246, -0.142, -14.505], [-8.536, -1.435, -14.135], [-8.424, -11.262, -13.997], [-4.256, -3.883, -14.0], [-4.112, -8.808, -13.89], [-8.491, -6.277, -13.882], [-2.07, -0.512, -13.348], [-6.426, -7.744, -13.283], [-6.39, -2.575, -13.282], [-4.39, -1.211, -12.478], [-2.014, -4.717, -12.236], [-10.421, -7.523, -12.181], [-4.231, -6.462, -12.231], [-12.87, -11.844, -12.231], [-10.672, -10.272, -12.164], [-6.418, -10.251, -12.042], [-6.554, -4.944, -11.946], [-8.659, -1.419, -10.057], [-2.039, -3.132, -9.962], [-8.84, -7.604, -9.835], [-4.304, -1.693, -9.851], [-6.57, -3.116, -9.82], [-4.334, -7.661, -9.732], [-6.618, -9.066, -9.655], [-10.906, -9.283, -9.632], [-8.762, -0.081, -7.714], [-4.349, -0.055, -7.694], [-2.158, -4.564, -7.678], [-6.558, -10.839, -7.654], [-8.779, -6.139, -7.62], [-6.581, -4.633, -7.623], [-4.348, -6.102, -7.6], [-10.933, -10.93, -7.576], [-6.555, -3.09, -5.463], [-2.185, -3.09, -5.463], [-6.555, -9.27, -5.463], [-10.925, -9.27, -5.463], [-8.74, -7.725, -5.463], [-4.37, -7.725, -5.463], [-4.37, -1.545, -5.463], [-8.74, -1.545, -5.463], [-4.37, 0.0, -3.278], [0.0, 0.0, -3.278], [-4.37, -6.18, -3.278], [-8.74, -6.18, -3.278], [-6.555, -4.635, -3.278], [-2.185, -4.635, -3.278], [-6.555, -10.816, -3.278], [-10.925, -10.816, -3.278], [-6.555, -9.27, -1.092], [-10.925, -9.27, -1.092], [-2.185, -3.09, -1.092], [-6.555, -3.09, -1.092], [-4.37, -1.545, -1.092], [-8.74, -1.545, -1.092], [-4.37, -7.725, -1.092], [-8.74, -7.725, -1.092], [-4.37, -6.18, 1.092], [-8.74, -6.18, 1.092], [0.0, 0.0, 1.092], [-4.37, 0.0, 1.092], [-6.555, -10.816, 1.092], [-10.925, -10.816, 1.092], [-2.185, -4.635, 1.092], [-6.555, -4.635, 1.092], [-2.185, -3.09, 3.278], [-6.555, -3.09, 3.278], [-10.925, -9.27, 3.278], [-6.555, -9.27, 3.278], [-4.37, -7.725, 3.278], [-8.74, -7.725, 3.278], [-8.74, -1.545, 3.278], [-4.37, -1.545, 3.278], [0.0, 0.0, 5.463], [-4.37, 0.0, 5.463], [-8.74, -6.18, 5.463], [-4.37, -6.18, 5.463], [-2.185, -4.635, 5.463], [-6.555, -4.635, 5.463], [-10.925, -10.816, 5.463], [-6.555, -10.816, 5.463], [-4.38, -1.62, 7.576], [-6.539, -9.251, 7.629], [-8.745, -1.587, 7.642], [-10.947, -9.244, 7.644], [-4.367, -7.684, 7.661], [-2.18, -3.122, 7.66], [-8.741, -7.708, 7.684], [-6.572, -3.148, 7.687], [-8.779, -12.302, 9.607], [-6.552, -10.867, 9.761], [-10.986, -10.873, 9.777], [-8.749, -6.078, 9.824], [-8.75, -0.106, 9.851], [-4.326, -6.191, 9.883], [-2.203, -4.556, 9.931], [-6.504, -4.618, 9.948], [-6.616, -9.134, 11.78], [-4.429, -1.28, 11.857], [-2.202, -2.816, 12.011], [-8.992, -7.772, 11.94], [-4.302, -7.832, 11.994], [-11.015, -9.611, 12.121], [-6.494, -3.055, 12.203], [-8.649, -1.396, 12.237], [-6.282, -5.27, 13.709], [-6.325, -10.552, 13.801], [-10.213, -6.475, 14.079], [-2.424, -4.082, 14.17], [-8.423, -9.196, 14.326], [-4.116, -1.884, 14.412], [-4.206, -11.752, 14.372], [-8.524, -4.231, 14.41], [-4.133, -6.52, 14.451], [-10.732, -10.426, 14.634], [-6.321, -7.863, 14.931], [-1.996, -0.63, 15.007], [-6.346, -2.915, 15.067], [-8.563, -11.697, 15.464], [-4.145, -9.173, 15.551], [-8.532, -1.765, 15.693], [-8.476, -6.705, 15.787], [-4.19, -4.222, 15.857], [-10.704, -8.0, 16.382], [-6.361, -0.509, 16.411], [-6.347, -5.442, 16.508], [-6.34, -10.419, 16.45], [-1.956, -2.939, 16.56], [-4.123, -6.734, 17.157], [-8.532, -9.237, 17.101], [-12.892, -11.61, 17.145], [-4.175, -1.704, 17.224], [-8.55, -4.238, 17.157], [-10.712, -5.473, 17.842], [-6.342, -7.971, 17.825], [-10.711, -10.416, 17.829], [-1.966, -0.484, 17.832], [-6.356, -2.984, 17.893], [-8.516, -6.705, 18.582], [-4.145, -9.176, 18.572], [-8.538, -11.632, 18.586], [-8.537, -1.748, 18.596], [-4.143, -4.215, 18.608], [-10.697, -7.943, 19.265], [-6.34, -10.403, 19.312], [-6.358, -0.507, 19.293], [-1.97, -2.988, 19.34], [-6.319, -5.478, 19.31], [-4.137, -6.717, 20.04], [-8.522, -9.176, 20.034], [-12.904, -11.636, 20.045], [-4.159, -1.74, 20.04], [-8.518, -4.239, 20.036], [-6.325, -7.931, 20.761], [-10.711, -10.404, 20.734], [-1.978, -0.512, 20.78], [-6.336, -2.995, 20.783], [-10.71, -5.461, 20.772], [-4.147, -9.162, 21.513], [-8.537, -11.642, 21.497], [-8.538, -1.778, 21.456], [-4.157, -4.233, 21.492], [-8.513, -6.691, 21.436], [-10.712, -7.924, 22.176], [-6.348, -10.39, 22.164], [-6.36, -0.535, 22.166], [-1.976, -3.029, 22.198], [-6.32, -5.452, 22.21]]}, "structure_relaxed_in_r2scan": {"lattice_angstrom": [[-8.74, 0.0, 0.0], [-4.37, -12.361, 0.0], [-2.234, 3.377, 39.038]], "species": ["Ti", "Ti", "Ti", "Ti", "Ti", "Ge", "Ge", "Ge", "Ge", "Ge", "Ge", "Ge", "Ge", "Ge", "Ge", "Ti", "Ti", "Ti", "Ti", "Ti", "Ge", "Ge", "Ge", "Al", "Sb", "Al", "Al", "Al", "Sb", "Sb", "Sb", "Sb", "Al", "Sb", "Sb", "Al", "Sb", "Al", "Al", "Al", "Al", "Sb", "Sb", "Al", "Sb", "Al", "Sb", "Al", "Al", "Al", "Al", "Sb", "Sb", "Sb", "Sb", "Al", "Al", "Al", "Al", "Sb", "Sb", "Sb", "Sb", "Al", "Al", "Al", "Al", "Sb", "Sb", "Sb", "Sb", "Al", "Al", "Al", "Al", "Sb", "Sb", "Sb", "Sb", "Al", "Al", "Al", "Al", "Sb", "Sb", "Sb", "Sb", "Al", "Al", "Al", "Al", "Sb", "Sb", "Sb", "Sb", "Sb", "Al", "Sb", "Al", "Sb", "Al", "Sb", "Al", "Al", "Sb", "Sb", "Al", "Al", "Al", "Sb", "Sb", "Al", "Sb", "Al", "Sb", "Sb", "Al", "Al", "Sb", "Ge", "Ge", "Ge", "Ge", "Ti", "Ti", "Ti", "Ti", "Ti", "Ge", "Ge", "Ge", "Ge", "Ge", "Ge", "Ge", "Ge", "Ge", "Ti", "Ti", "Ti", "Ti", "Ti", "Ge", "Ge", "Ge", "Ge", "Ge", "Ge", "Ge", "Ge", "Ge", "Ge", "Ti", "Ti", "Ti", "Ti", "Ti", "Ge", "Ge", "Ge", "Ge", "Ge", "Ge", "Ge", "Ge", "Ge", "Ge", "Ti", "Ti", "Ti", "Ti", "Ti", "Ge", "Ge", "Ge", "Ge", "Ge", "Ge", "Ge", "Ge", "Ge", "Ge"], "cartesian_positions_angstrom": [[-1.946, -5.167, -16.149], [-6.268, -7.591, -16.041], [-10.636, -10.054, -16.065], [-1.896, -0.146, -16.065], [-6.295, -2.663, -16.047], [-4.078, -1.442, -15.415], [-8.552, -3.924, -15.314], [-8.488, -8.815, -15.239], [-4.043, -11.279, -15.193], [-4.088, -6.333, -15.153], [-6.242, -10.046, -14.91], [-6.339, -5.123, -14.877], [-10.625, -7.568, -14.691], [-1.985, -2.855, -14.527], [-6.218, -0.144, -14.624], [-8.544, -1.426, -14.172], [-8.414, -11.258, -13.998], [-4.251, -3.879, -13.972], [-4.084, -8.803, -13.889], [-8.47, -6.281, -13.839], [-2.059, -0.505, -13.36], [-6.38, -7.725, -13.27], [-6.398, -2.536, -13.293], [-4.463, -1.103, -12.468], [-1.995, -4.762, -12.214], [-10.529, -7.6, -12.17], [-4.239, -6.439, -12.196], [-12.883, -11.912, -12.192], [-10.644, -10.373, -12.134], [-6.406, -10.256, -12.052], [-6.606, -4.907, -11.956], [-8.684, -1.414, -10.023], [-2.057, -3.146, -9.975], [-8.848, -7.606, -9.869], [-4.32, -1.674, -9.87], [-6.582, -3.11, -9.822], [-4.355, -7.669, -9.728], [-6.629, -9.075, -9.661], [-10.914, -9.302, -9.668], [-8.76, -0.065, -7.696], [-4.359, -0.052, -7.694], [-2.167, -4.562, -7.677], [-6.566, -10.836, -7.654], [-8.783, -6.142, -7.63], [-6.587, -4.63, -7.628], [-4.354, -6.104, -7.601], [-10.936, -10.908, -7.582], [-6.555, -3.09, -5.463], [-2.185, -3.09, -5.463], [-6.555, -9.27, -5.463], [-10.925, -9.27, -5.463], [-8.74, -7.725, -5.463], [-4.37, -7.725, -5.463], [-4.37, -1.545, -5.463], [-8.74, -1.545, -5.463], [-4.37, 0.0, -3.278], [0.0, 0.0, -3.278], [-4.37, -6.18, -3.278], [-8.74, -6.18, -3.278], [-6.555, -4.635, -3.278], [-2.185, -4.635, -3.278], [-6.555, -10.816, -3.278], [-10.925, -10.816, -3.278], [-6.555, -9.27, -1.092], [-10.925, -9.27, -1.092], [-2.185, -3.09, -1.092], [-6.555, -3.09, -1.092], [-4.37, -1.545, -1.092], [-8.74, -1.545, -1.092], [-4.37, -7.725, -1.092], [-8.74, -7.725, -1.092], [-4.37, -6.18, 1.092], [-8.74, -6.18, 1.092], [0.0, 0.0, 1.092], [-4.37, 0.0, 1.092], [-6.555, -10.816, 1.092], [-10.925, -10.816, 1.092], [-2.185, -4.635, 1.092], [-6.555, -4.635, 1.092], [-2.185, -3.09, 3.278], [-6.555, -3.09, 3.278], [-10.925, -9.27, 3.278], [-6.555, -9.27, 3.278], [-4.37, -7.725, 3.278], [-8.74, -7.725, 3.278], [-8.74, -1.545, 3.278], [-4.37, -1.545, 3.278], [0.0, 0.0, 5.463], [-4.37, 0.0, 5.463], [-8.74, -6.18, 5.463], [-4.37, -6.18, 5.463], [-2.185, -4.635, 5.463], [-6.555, -4.635, 5.463], [-10.925, -10.816, 5.463], [-6.555, -10.816, 5.463], [-4.38, -1.612, 7.576], [-6.541, -9.255, 7.63], [-8.741, -1.581, 7.636], [-10.955, -9.259, 7.657], [-4.371, -7.69, 7.65], [-2.176, -3.115, 7.652], [-8.75, -7.72, 7.672], [-6.57, -3.143, 7.68], [-8.772, -12.304, 9.615], [-6.551, -10.857, 9.761], [-10.986, -10.879, 9.799], [-8.75, -6.102, 9.816], [-8.755, -0.114, 9.859], [-4.323, -6.175, 9.859], [-2.19, -4.553, 9.91], [-6.522, -4.625, 9.93], [-6.587, -9.158, 11.817], [-4.488, -1.295, 11.854], [-2.256, -2.818, 11.988], [-8.972, -7.793, 11.936], [-4.288, -7.807, 11.963], [-10.992, -9.591, 12.14], [-6.504, -3.102, 12.204], [-8.671, -1.418, 12.255], [-6.366, -5.346, 13.683], [-6.371, -10.583, 13.814], [-10.238, -6.504, 14.091], [-2.418, -4.055, 14.157], [-8.448, -9.161, 14.353], [-4.11, -1.829, 14.425], [-4.215, -11.753, 14.396], [-8.532, -4.202, 14.445], [-4.151, -6.52, 14.42], [-10.743, -10.423, 14.646], [-6.304, -7.893, 14.912], [-1.981, -0.625, 14.999], [-6.321, -2.907, 15.016], [-8.554, -11.682, 15.498], [-4.136, -9.16, 15.615], [-8.514, -1.75, 15.719], [-8.459, -6.707, 15.75], [-4.191, -4.19, 15.823], [-10.701, -7.991, 16.381], [-6.363, -0.49, 16.428], [-6.327, -5.428, 16.453], [-6.332, -10.404, 16.448], [-1.94, -2.94, 16.529], [-4.11, -6.696, 17.159], [-8.524, -9.206, 17.135], [-12.894, -11.613, 17.181], [-4.164, -1.714, 17.209], [-8.547, -4.259, 17.173], [-10.703, -5.464, 17.867], [-6.337, -7.934, 17.849], [-10.708, -10.402, 17.854], [-1.966, -0.482, 17.882], [-6.337, -2.983, 17.911], [-8.521, -6.696, 18.571], [-4.147, -9.16, 18.567], [-8.538, -11.631, 18.579], [-8.528, -1.75, 18.57], [-4.132, -4.221, 18.614], [-10.703, -7.941, 19.287], [-6.341, -10.388, 19.319], [-6.356, -0.505, 19.303], [-1.962, -2.98, 19.346], [-6.318, -5.468, 19.319], [-4.14, -6.716, 20.067], [-8.507, -9.16, 20.068], [-12.905, -11.621, 20.082], [-4.157, -1.742, 20.044], [-8.509, -4.223, 20.069], [-6.326, -7.927, 20.814], [-10.697, -10.395, 20.724], [-1.983, -0.51, 20.799], [-6.326, -2.978, 20.826], [-10.706, -5.462, 20.793], [-4.141, -9.162, 21.553], [-8.54, -11.652, 21.497], [-8.534, -1.75, 21.466], [-4.15, -4.23, 21.507], [-8.508, -6.69, 21.443], [-10.7, -7.926, 22.182], [-6.351, -10.41, 22.166], [-6.354, -0.525, 22.186], [-1.97, -3.008, 22.215], [-6.313, -5.446, 22.212]]}}, {"contact_face": "(001)", "contact_strains_percent": [0.6, -1.1], "area_angstrom2": 108.0, "formula": "Al48Ge78Sb48Ti42", "electron_barrier_eV": 0.76, "hole_barrier_eV": 0.81, "interface_energy_J_per_m2": 1.23, "k_mesh": [4, 2, 1], "largest_force_eV_per_angstrom": 0.099, "relaxation_settled": true, "thickest_mixed_layer_angstrom": 0.0, "contact_atoms": 120, "contact_atoms_over_3.6_angstrom_from_the_semiconductors": 90, "structure_from_the_learned_potential": {"lattice_angstrom": [[-8.74, 0.0, 0.0], [-4.37, -12.361, 0.0], [4.336, 4.318, 43.966]], "species": ["Ge", "Ge", "Ge", "Ge", "Ge", "Ge", "Ge", "Ge", "Ge", "Ti", "Ge", "Ti", "Ti", "Ti", "Ti", "Ge", "Ge", "Ge", "Ti", "Ti", "Ti", "Ti", "Ge", "Ti", "Ge", "Ge", "Ge", "Ge", "Ge", "Ti", "Al", "Al", "Al", "Sb", "Al", "Sb", "Sb", "Sb", "Sb", "Sb", "Sb", "Sb", "Al", "Al", "Al", "Al", "Al", "Al", "Al", "Sb", "Al", "Sb", "Sb", "Sb", "Al", "Al", "Al", "Al", "Sb", "Sb", "Sb", "Sb", "Al", "Al", "Al", "Al", "Sb", "Sb", "Sb", "Sb", "Al", "Al", "Al", "Al", "Sb", "Sb", "Sb", "Sb", "Al", "Al", "Al", "Al", "Sb", "Sb", "Sb", "Sb", "Al", "Al", "Al", "Al", "Sb", "Sb", "Sb", "Sb", "Al", "Al", "Al", "Al", "Sb", "Sb", "Sb", "Sb", "Sb", "Sb", "Sb", "Al", "Sb", "Al", "Al", "Al", "Al", "Al", "Al", "Al", "Sb", "Sb", "Sb", "Sb", "Sb", "Sb", "Sb", "Al", "Sb", "Al", "Al", "Al", "Ti", "Ge", "Ge", "Ge", "Ge", "Ge", "Ge", "Ti", "Ti", "Ti", "Ti", "Ti", "Ge", "Ge", "Ge", "Ti", "Ti", "Ti", "Ti", "Ge", "Ti", "Ge", "Ge", "Ge", "Ge", "Ge", "Ge", "Ge", "Ge", "Ge", "Ge", "Ge", "Ge", "Ge", "Ge", "Ge", "Ge", "Ge", "Ge", "Ge", "Ti", "Ti", "Ti", "Ti", "Ti", "Ti", "Ti", "Ti", "Ti", "Ti", "Ge", "Ge", "Ge", "Ge", "Ge", "Ge", "Ge", "Ge", "Ge", "Ge", "Ge", "Ge", "Ge", "Ge", "Ge", "Ge", "Ge", "Ge", "Ge", "Ge", "Ti", "Ti", "Ti", "Ti", "Ti", "Ti", "Ti", "Ti", "Ti", "Ti", "Ge", "Ge", "Ge", "Ge", "Ge", "Ge", "Ge", "Ge", "Ge", "Ge"], "cartesian_positions_angstrom": [[-11.922, -9.668, -16.689], [-0.598, -0.039, -16.637], [-9.247, -4.943, -16.64], [-3.317, -4.859, -16.641], [-7.589, -2.381, -16.578], [-9.023, -9.818, -16.556], [-4.843, -7.408, -16.504], [-4.671, -2.41, -16.461], [-7.682, -7.283, -16.467], [-6.304, -4.876, -16.532], [-7.829, -12.286, -16.393], [-10.566, -7.332, -16.527], [-6.188, -9.867, -16.47], [-10.702, -12.288, -16.489], [-1.806, -2.41, -16.426], [-4.011, -11.043, -14.797], [-8.184, -4.218, -14.501], [-4.707, -4.826, -14.512], [-10.506, -9.701, -14.477], [-1.98, -5.135, -14.434], [-6.218, -7.071, -14.357], [-6.157, -2.511, -14.362], [-3.36, -7.55, -14.322], [-6.3, -12.301, -14.318], [-9.025, -7.463, -14.241], [-9.527, -12.203, -14.224], [-8.557, -1.485, -14.182], [-7.376, -9.529, -14.102], [-3.091, -2.657, -14.085], [-4.746, -9.294, -13.031], [-4.01, -1.03, -12.446], [-4.315, -6.329, -12.24], [-8.696, -6.013, -12.183], [-6.426, -4.485, -12.053], [-0.068, 0.006, -12.024], [-11.086, -10.726, -11.962], [-6.842, -10.958, -11.813], [-2.238, -4.563, -11.785], [-8.746, -7.647, -9.966], [-4.322, -7.776, -9.912], [-8.744, -1.551, -9.837], [-4.395, -1.564, -9.834], [-10.862, -9.274, -9.778], [-6.581, -9.198, -9.773], [-6.562, -3.114, -9.759], [-2.2, -3.042, -9.642], [-8.739, -6.231, -7.677], [-4.393, -6.207, -7.669], [-8.716, -0.001, -7.645], [-6.532, -10.814, -7.651], [-8.724, -12.335, -7.648], [-10.904, -10.816, -7.624], [-6.575, -4.671, -7.625], [-2.184, -4.7, -7.591], [-6.555, -3.09, -5.463], [-2.185, -3.09, -5.463], [-6.555, -9.27, -5.463], [-10.925, -9.27, -5.463], [-8.74, -7.725, -5.463], [-4.37, -7.725, -5.463], [-4.37, -1.545, -5.463], [-8.74, -1.545, -5.463], [-4.37, 0.0, -3.278], [0.0, 0.0, -3.278], [-4.37, -6.18, -3.278], [-8.74, -6.18, -3.278], [-6.555, -4.635, -3.278], [-2.185, -4.635, -3.278], [-6.555, -10.816, -3.278], [-10.925, -10.816, -3.278], [-6.555, -9.27, -1.092], [-10.925, -9.27, -1.092], [-2.185, -3.09, -1.092], [-6.555, -3.09, -1.092], [-4.37, -1.545, -1.092], [-8.74, -1.545, -1.092], [-4.37, -7.725, -1.092], [-8.74, -7.725, -1.092], [-4.37, -6.18, 1.092], [-8.74, -6.18, 1.092], [0.0, 0.0, 1.092], [-4.37, 0.0, 1.092], [-6.555, -10.816, 1.092], [-10.925, -10.816, 1.092], [-2.185, -4.635, 1.092], [-6.555, -4.635, 1.092], [-2.185, -3.09, 3.278], [-6.555, -3.09, 3.278], [-10.925, -9.27, 3.278], [-6.555, -9.27, 3.278], [-4.37, -7.725, 3.278], [-8.74, -7.725, 3.278], [-8.74, -1.545, 3.278], [-4.37, -1.545, 3.278], [0.0, 0.0, 5.463], [-4.37, 0.0, 5.463], [-8.74, -6.18, 5.463], [-4.37, -6.18, 5.463], [-2.185, -4.635, 5.463], [-6.555, -4.635, 5.463], [-10.925, -10.816, 5.463], [-6.555, -10.816, 5.463], [-8.745, -1.612, 7.59], [-4.394, -1.586, 7.622], [-8.723, -7.728, 7.622], [-6.541, -9.245, 7.646], [-4.35, -7.722, 7.652], [-10.906, -9.272, 7.644], [-2.213, -3.121, 7.671], [-6.56, -3.142, 7.675], [-4.391, -12.312, 9.638], [-4.382, -0.022, 9.749], [-4.403, -6.103, 9.773], [-8.678, -6.184, 9.771], [-6.586, -10.837, 9.828], [-10.935, -10.824, 9.834], [-2.14, -4.692, 9.919], [-6.567, -4.554, 9.964], [-4.684, -7.879, 11.801], [-8.804, -1.479, 11.778], [-8.908, -7.638, 11.953], [-11.013, -9.26, 12.017], [-4.253, -1.394, 12.042], [-6.52, -2.922, 12.186], [-2.146, -3.23, 12.241], [-6.224, -10.312, 12.447], [-2.578, -6.193, 12.993], [-5.186, -6.438, 14.082], [-5.295, -11.933, 14.083], [-10.771, -10.758, 14.172], [-6.862, -4.396, 14.225], [-7.361, -9.116, 14.225], [-9.943, -4.465, 14.317], [-4.147, -9.213, 14.316], [-8.37, -11.783, 14.356], [-4.057, -3.985, 14.354], [-8.564, -2.052, 14.427], [-8.356, -6.62, 14.475], [-2.551, -1.732, 14.507], [-6.027, -1.13, 14.497], [-10.599, -7.954, 14.776], [-12.757, -11.682, 16.422], [-8.55, -9.201, 16.483], [-4.035, -6.78, 16.467], [-8.411, -4.248, 16.522], [-5.673, -9.197, 16.395], [-4.146, -1.795, 16.529], [-5.527, -4.202, 16.46], [-6.882, -11.686, 16.454], [-2.685, -4.324, 16.503], [-6.865, -6.735, 16.55], [-9.803, -11.651, 16.57], [-1.162, -1.778, 16.636], [-7.092, -1.866, 16.629], [-11.548, -9.308, 16.632], [-9.772, -6.583, 16.684], [-7.71, -0.477, 18.699], [-7.72, -10.46, 18.661], [-3.365, -7.91, 18.724], [-7.667, -5.505, 18.705], [-3.351, -3.015, 18.702], [-9.191, -3.095, 18.746], [-4.812, -0.591, 18.728], [-4.848, -10.44, 18.638], [-9.194, -8.032, 18.721], [-4.803, -5.51, 18.68], [-10.666, -5.473, 18.762], [-6.259, -3.053, 18.743], [-1.911, -0.534, 18.752], [-10.629, -10.448, 18.725], [-6.253, -7.997, 18.733], [-6.274, -0.551, 20.883], [-6.269, -10.441, 20.858], [-10.641, -7.977, 20.887], [-6.256, -5.505, 20.891], [-1.911, -3.031, 20.881], [-9.179, -5.534, 20.886], [-4.814, -3.051, 20.898], [-0.447, -0.58, 20.878], [-9.183, -10.455, 20.893], [-4.823, -7.997, 20.904], [-7.699, -3.005, 20.906], [-3.349, -0.533, 20.908], [-12.106, -10.425, 20.873], [-7.711, -7.966, 20.896], [-3.368, -5.489, 20.901], [-5.518, -1.758, 23.058], [-5.533, -11.662, 23.044], [-9.919, -9.199, 23.084], [-5.524, -6.726, 23.078], [-9.915, -4.257, 23.051], [-7.001, -4.299, 23.077], [-2.628, -1.812, 23.066], [-11.384, -11.69, 23.059], [-6.995, -9.235, 23.072], [-2.641, -6.757, 23.062], [-8.458, -6.744, 23.075], [-4.074, -4.264, 23.085], [-8.466, -1.791, 23.07], [-8.463, -11.676, 23.081], [-4.08, -9.212, 23.097], [-4.078, -1.818, 25.218], [-12.836, -11.658, 25.206], [-8.446, -9.215, 25.234], [-4.067, -6.762, 25.234], [-8.484, -4.236, 25.202], [-7.011, -6.804, 25.24], [-2.612, -4.276, 25.281], [-7.011, -1.856, 25.213], [-6.994, -11.719, 25.228], [-11.399, -9.202, 25.323], [-5.489, -4.264, 25.258], [-1.166, -1.78, 25.259], [-9.911, -11.602, 25.254], [-5.533, -9.226, 25.298], [-9.924, -6.677, 25.238]]}, "structure_relaxed_in_r2scan": {"lattice_angstrom": [[-8.74, 0.0, 0.0], [-4.37, -12.361, 0.0], [4.362, 4.312, 44.016]], "species": ["Ge", "Ge", "Ge", "Ge", "Ge", "Ge", "Ge", "Ge", "Ge", "Ti", "Ge", "Ti", "Ti", "Ti", "Ti", "Ge", "Ge", "Ge", "Ti", "Ti", "Ti", "Ti", "Ge", "Ti", "Ge", "Ge", "Ge", "Ge", "Ge", "Ti", "Al", "Al", "Al", "Sb", "Al", "Sb", "Sb", "Sb", "Sb", "Sb", "Sb", "Sb", "Al", "Al", "Al", "Al", "Al", "Al", "Al", "Sb", "Al", "Sb", "Sb", "Sb", "Al", "Al", "Al", "Al", "Sb", "Sb", "Sb", "Sb", "Al", "Al", "Al", "Al", "Sb", "Sb", "Sb", "Sb", "Al", "Al", "Al", "Al", "Sb", "Sb", "Sb", "Sb", "Al", "Al", "Al", "Al", "Sb", "Sb", "Sb", "Sb", "Al", "Al", "Al", "Al", "Sb", "Sb", "Sb", "Sb", "Al", "Al", "Al", "Al", "Sb", "Sb", "Sb", "Sb", "Sb", "Sb", "Sb", "Al", "Sb", "Al", "Al", "Al", "Al", "Al", "Al", "Al", "Sb", "Sb", "Sb", "Sb", "Sb", "Sb", "Sb", "Al", "Sb", "Al", "Al", "Al", "Ti", "Ge", "Ge", "Ge", "Ge", "Ge", "Ge", "Ti", "Ti", "Ti", "Ti", "Ti", "Ge", "Ge", "Ge", "Ti", "Ti", "Ti", "Ti", "Ge", "Ti", "Ge", "Ge", "Ge", "Ge", "Ge", "Ge", "Ge", "Ge", "Ge", "Ge", "Ge", "Ge", "Ge", "Ge", "Ge", "Ge", "Ge", "Ge", "Ge", "Ti", "Ti", "Ti", "Ti", "Ti", "Ti", "Ti", "Ti", "Ti", "Ti", "Ge", "Ge", "Ge", "Ge", "Ge", "Ge", "Ge", "Ge", "Ge", "Ge", "Ge", "Ge", "Ge", "Ge", "Ge", "Ge", "Ge", "Ge", "Ge", "Ge", "Ti", "Ti", "Ti", "Ti", "Ti", "Ti", "Ti", "Ti", "Ti", "Ti", "Ge", "Ge", "Ge", "Ge", "Ge", "Ge", "Ge", "Ge", "Ge", "Ge"], "cartesian_positions_angstrom": [[-11.977, -9.641, -16.692], [-0.626, -0.033, -16.659], [-9.248, -4.958, -16.614], [-3.347, -4.864, -16.642], [-7.636, -2.361, -16.579], [-9.06, -9.821, -16.555], [-4.793, -7.345, -16.497], [-4.686, -2.41, -16.463], [-7.717, -7.286, -16.468], [-6.325, -4.854, -16.546], [-7.846, -12.273, -16.422], [-10.617, -7.321, -16.522], [-6.215, -9.827, -16.488], [-10.711, -12.262, -16.489], [-1.813, -2.417, -16.404], [-4.003, -11.086, -14.826], [-8.252, -4.19, -14.492], [-4.751, -4.818, -14.518], [-10.547, -9.707, -14.489], [-2.03, -5.122, -14.395], [-6.235, -7.111, -14.393], [-6.164, -2.533, -14.357], [-3.352, -7.573, -14.296], [-6.348, -12.268, -14.346], [-9.046, -7.472, -14.224], [-9.561, -12.237, -14.216], [-8.575, -1.523, -14.178], [-7.33, -9.535, -14.108], [-3.088, -2.61, -14.106], [-4.681, -9.417, -13.074], [-3.952, -0.977, -12.449], [-4.297, -6.35, -12.248], [-8.697, -6.004, -12.193], [-6.401, -4.491, -12.055], [-0.047, -0.0, -12.073], [-11.042, -10.753, -11.943], [-6.83, -10.93, -11.802], [-2.233, -4.595, -11.749], [-8.701, -7.652, -9.974], [-4.297, -7.73, -9.884], [-8.748, -1.541, -9.851], [-4.392, -1.567, -9.857], [-10.848, -9.256, -9.791], [-6.526, -9.19, -9.774], [-6.56, -3.109, -9.761], [-2.198, -3.042, -9.635], [-8.732, -6.23, -7.689], [-4.385, -6.193, -7.665], [-8.711, 0.002, -7.661], [-6.53, -10.809, -7.645], [-8.724, -12.341, -7.669], [-10.9, -10.808, -7.622], [-6.57, -4.663, -7.611], [-2.177, -4.694, -7.579], [-6.555, -3.09, -5.463], [-2.185, -3.09, -5.463], [-6.555, -9.27, -5.463], [-10.925, -9.27, -5.463], [-8.74, -7.725, -5.463], [-4.37, -7.725, -5.463], [-4.37, -1.545, -5.463], [-8.74, -1.545, -5.463], [-4.37, 0.0, -3.278], [0.0, 0.0, -3.278], [-4.37, -6.18, -3.278], [-8.74, -6.18, -3.278], [-6.555, -4.635, -3.278], [-2.185, -4.635, -3.278], [-6.555, -10.816, -3.278], [-10.925, -10.816, -3.278], [-6.555, -9.27, -1.092], [-10.925, -9.27, -1.092], [-2.185, -3.09, -1.092], [-6.555, -3.09, -1.092], [-4.37, -1.545, -1.092], [-8.74, -1.545, -1.092], [-4.37, -7.725, -1.092], [-8.74, -7.725, -1.092], [-4.37, -6.18, 1.092], [-8.74, -6.18, 1.092], [0.0, 0.0, 1.092], [-4.37, 0.0, 1.092], [-6.555, -10.816, 1.092], [-10.925, -10.816, 1.092], [-2.185, -4.635, 1.092], [-6.555, -4.635, 1.092], [-2.185, -3.09, 3.278], [-6.555, -3.09, 3.278], [-10.925, -9.27, 3.278], [-6.555, -9.27, 3.278], [-4.37, -7.725, 3.278], [-8.74, -7.725, 3.278], [-8.74, -1.545, 3.278], [-4.37, -1.545, 3.278], [0.0, 0.0, 5.463], [-4.37, 0.0, 5.463], [-8.74, -6.18, 5.463], [-4.37, -6.18, 5.463], [-2.185, -4.635, 5.463], [-6.555, -4.635, 5.463], [-10.925, -10.816, 5.463], [-6.555, -10.816, 5.463], [-8.738, -1.607, 7.575], [-4.394, -1.574, 7.606], [-8.721, -7.717, 7.62], [-6.544, -9.247, 7.665], [-4.35, -7.714, 7.647], [-10.902, -9.266, 7.656], [-2.208, -3.1, 7.659], [-6.553, -3.141, 7.687], [-4.393, -12.308, 9.622], [-4.389, -0.02, 9.754], [-4.345, -6.09, 9.774], [-8.673, -6.162, 9.785], [-6.591, -10.839, 9.844], [-10.944, -10.809, 9.842], [-2.114, -4.629, 9.875], [-6.526, -4.557, 9.972], [-4.675, -7.844, 11.786], [-8.817, -1.487, 11.747], [-8.874, -7.67, 11.924], [-10.993, -9.266, 12.059], [-4.24, -1.402, 12.044], [-6.537, -2.905, 12.188], [-2.13, -3.259, 12.242], [-6.16, -10.255, 12.433], [-2.514, -6.322, 13.048], [-5.152, -6.447, 14.089], [-5.286, -11.889, 14.078], [-10.778, -10.79, 14.16], [-6.866, -4.395, 14.206], [-7.387, -9.154, 14.204], [-9.918, -4.491, 14.277], [-4.18, -9.178, 14.318], [-8.369, -11.809, 14.341], [-4.055, -4.031, 14.377], [-8.597, -2.052, 14.381], [-8.377, -6.626, 14.471], [-2.587, -1.736, 14.502], [-6.096, -1.091, 14.48], [-10.582, -7.99, 14.805], [-12.756, -11.705, 16.38], [-8.542, -9.18, 16.469], [-4.042, -6.75, 16.471], [-8.44, -4.248, 16.502], [-5.677, -9.194, 16.393], [-4.152, -1.776, 16.527], [-5.543, -4.21, 16.451], [-6.886, -11.688, 16.445], [-2.621, -4.268, 16.484], [-6.893, -6.742, 16.537], [-9.83, -11.64, 16.563], [-1.176, -1.784, 16.619], [-7.072, -1.895, 16.591], [-11.565, -9.319, 16.631], [-9.808, -6.563, 16.675], [-7.735, -0.521, 18.687], [-7.732, -10.459, 18.649], [-3.363, -7.923, 18.73], [-7.687, -5.512, 18.698], [-3.365, -3.014, 18.702], [-9.169, -3.06, 18.747], [-4.823, -0.571, 18.736], [-4.839, -10.442, 18.635], [-9.2, -8.001, 18.707], [-4.801, -5.506, 18.689], [-10.66, -5.466, 18.77], [-6.279, -3.047, 18.738], [-1.914, -0.542, 18.752], [-10.64, -10.447, 18.728], [-6.246, -7.99, 18.723], [-6.279, -0.555, 20.903], [-6.279, -10.445, 20.861], [-10.63, -7.974, 20.904], [-6.262, -5.505, 20.907], [-1.914, -3.027, 20.892], [-9.168, -5.516, 20.896], [-4.804, -3.041, 20.9], [-0.446, -0.558, 20.892], [-9.177, -10.433, 20.903], [-4.812, -7.991, 20.915], [-7.719, -3.024, 20.917], [-3.372, -0.546, 20.912], [-12.123, -10.439, 20.89], [-7.726, -7.98, 20.893], [-3.378, -5.497, 20.909], [-5.537, -1.79, 23.076], [-5.562, -11.663, 23.066], [-9.926, -9.216, 23.106], [-5.545, -6.735, 23.103], [-9.929, -4.257, 23.081], [-6.985, -4.277, 23.098], [-2.62, -1.798, 23.095], [-11.374, -11.673, 23.084], [-6.986, -9.211, 23.084], [-2.624, -6.758, 23.09], [-8.45, -6.739, 23.082], [-4.082, -4.265, 23.103], [-8.462, -1.786, 23.088], [-8.475, -11.687, 23.091], [-4.082, -9.213, 23.126], [-4.093, -1.813, 25.257], [-12.841, -11.666, 25.236], [-8.444, -9.211, 25.267], [-4.065, -6.751, 25.266], [-8.475, -4.23, 25.23], [-7.014, -6.764, 25.285], [-2.61, -4.276, 25.309], [-6.99, -1.821, 25.245], [-7.004, -11.696, 25.255], [-11.393, -9.208, 25.358], [-5.502, -4.278, 25.306], [-1.179, -1.78, 25.282], [-9.922, -11.646, 25.305], [-5.546, -9.226, 25.337], [-9.91, -6.688, 25.268]]}}, {"contact_face": "(001)", "contact_strains_percent": [1.4, -1.8], "area_angstrom2": 108.0, "formula": "Al48Ge76Sb49Ti42", "electron_barrier_eV": 0.79, "hole_barrier_eV": 0.79, "interface_energy_J_per_m2": 1.23, "rough_electron_barriers_at_the_semiconductors_upper_and_lower_faces_from_the_field_in_its_middle_eV": [0.89, 0.68], "k_mesh": [4, 2, 1], "largest_force_eV_per_angstrom": 0.055, "relaxation_settled": true, "thickest_mixed_layer_angstrom": 0.5, "contact_atoms": 118, "contact_atoms_over_3.6_angstrom_from_the_semiconductors": 88, "structure_from_the_learned_potential": {"lattice_angstrom": [[-8.74, 0.0, 0.0], [-4.37, -12.361, 0.0], [4.116, 1.167, 44.127]], "species": ["Ge", "Ge", "Ge", "Ge", "Ge", "Ge", "Ge", "Ge", "Ge", "Ti", "Ti", "Ti", "Ge", "Ti", "Ti", "Ge", "Ge", "Ti", "Ti", "Ti", "Ge", "Ti", "Ti", "Ti", "Ge", "Ge", "Ge", "Ge", "Ge", "Al", "Sb", "Al", "Al", "Ti", "Al", "Sb", "Sb", "Sb", "Sb", "Sb", "Al", "Al", "Sb", "Sb", "Al", "Al", "Al", "Al", "Al", "Sb", "Sb", "Sb", "Al", "Sb", "Al", "Al", "Al", "Al", "Sb", "Sb", "Sb", "Sb", "Al", "Al", "Al", "Al", "Sb", "Sb", "Sb", "Sb", "Al", "Al", "Al", "Al", "Sb", "Sb", "Sb", "Sb", "Al", "Al", "Al", "Al", "Sb", "Sb", "Sb", "Sb", "Al", "Al", "Al", "Al", "Sb", "Sb", "Sb", "Sb", "Al", "Al", "Al", "Al", "Sb", "Sb", "Sb", "Sb", "Sb", "Al", "Sb", "Sb", "Al", "Al", "Al", "Sb", "Al", "Sb", "Sb", "Al", "Al", "Al", "Sb", "Sb", "Sb", "Al", "Sb", "Al", "Al", "Sb", "Al", "Sb", "Sb", "Ge", "Ge", "Ge", "Ge", "Ti", "Ge", "Ti", "Ti", "Ti", "Ti", "Ge", "Ge", "Ge", "Ti", "Ti", "Ti", "Ti", "Ti", "Ge", "Ge", "Ge", "Ge", "Ge", "Ge", "Ge", "Ge", "Ge", "Ge", "Ge", "Ge", "Ge", "Ge", "Ge", "Ge", "Ge", "Ge", "Ge", "Ge", "Ti", "Ti", "Ti", "Ti", "Ti", "Ge", "Ge", "Ge", "Ge", "Ge", "Ti", "Ti", "Ti", "Ti", "Ti", "Ge", "Ge", "Ge", "Ge", "Ge", "Ge", "Ge", "Ge", "Ge", "Ge", "Ge", "Ge", "Ge", "Ge", "Ge", "Ti", "Ti", "Ti", "Ti", "Ti", "Ge", "Ge", "Ge", "Ge", "Ge", "Ti", "Ti", "Ti", "Ti", "Ti", "Ge", "Ge", "Ge", "Ge", "Ge"], "cartesian_positions_angstrom": [[-7.269, -6.829, -16.672], [-5.856, -9.245, -16.662], [-11.582, -9.111, -16.576], [-5.565, -4.252, -16.573], [-7.19, -1.85, -16.539], [-7.213, -11.587, -16.466], [-1.271, -1.871, -16.42], [-9.969, -6.792, -16.446], [-10.016, -11.799, -16.386], [-4.234, -1.822, -16.537], [-4.258, -11.729, -16.547], [-8.661, -9.225, -16.574], [-2.697, -4.259, -16.399], [-4.317, -6.734, -16.534], [-8.53, -4.337, -16.506], [-6.566, -5.645, -14.613], [-4.827, -10.138, -14.543], [-11.005, -10.338, -14.473], [-1.92, -0.363, -14.378], [-6.591, -8.232, -14.4], [-7.78, -0.597, -14.341], [-6.44, -2.967, -14.338], [-4.224, -4.4, -14.237], [-10.594, -5.655, -14.217], [-9.346, -8.279, -14.192], [-2.01, -2.905, -13.989], [-3.845, -7.651, -14.109], [-4.272, -1.592, -13.941], [-8.543, -4.205, -13.634], [-8.264, -6.646, -12.634], [-6.626, -10.587, -12.273], [-5.532, -7.065, -12.181], [-0.1, -0.045, -12.082], [-10.971, -7.764, -12.094], [-8.739, -12.322, -12.061], [-5.838, -4.412, -11.844], [-11.003, -10.841, -11.797], [-2.823, -5.012, -11.664], [-8.734, -7.645, -10.004], [-8.728, -1.636, -9.921], [-6.612, -9.375, -9.848], [-2.185, -3.152, -9.816], [-4.412, -7.83, -9.817], [-4.225, -1.424, -9.808], [-6.406, -2.948, -9.702], [-10.886, -9.293, -9.678], [-8.764, -0.083, -7.704], [-8.745, -6.186, -7.687], [-4.38, -6.189, -7.651], [-6.55, -4.635, -7.647], [-2.19, -4.662, -7.63], [-6.544, -10.84, -7.632], [-8.712, -12.344, -7.595], [-10.94, -10.877, -7.584], [-6.555, -3.09, -5.463], [-2.185, -3.09, -5.463], [-6.555, -9.27, -5.463], [-10.925, -9.27, -5.463], [-8.74, -7.725, -5.463], [-4.37, -7.725, -5.463], [-4.37, -1.545, -5.463], [-8.74, -1.545, -5.463], [-4.37, 0.0, -3.278], [0.0, 0.0, -3.278], [-4.37, -6.18, -3.278], [-8.74, -6.18, -3.278], [-6.555, -4.635, -3.278], [-2.185, -4.635, -3.278], [-6.555, -10.816, -3.278], [-10.925, -10.816, -3.278], [-6.555, -9.27, -1.092], [-10.925, -9.27, -1.092], [-2.185, -3.09, -1.092], [-6.555, -3.09, -1.092], [-4.37, -1.545, -1.092], [-8.74, -1.545, -1.092], [-4.37, -7.725, -1.092], [-8.74, -7.725, -1.092], [-4.37, -6.18, 1.092], [-8.74, -6.18, 1.092], [0.0, 0.0, 1.092], [-4.37, 0.0, 1.092], [-6.555, -10.816, 1.092], [-10.925, -10.816, 1.092], [-2.185, -4.635, 1.092], [-6.555, -4.635, 1.092], [-2.185, -3.09, 3.278], [-6.555, -3.09, 3.278], [-10.925, -9.27, 3.278], [-6.555, -9.27, 3.278], [-4.37, -7.725, 3.278], [-8.74, -7.725, 3.278], [-8.74, -1.545, 3.278], [-4.37, -1.545, 3.278], [0.0, 0.0, 5.463], [-4.37, 0.0, 5.463], [-8.74, -6.18, 5.463], [-4.37, -6.18, 5.463], [-2.185, -4.635, 5.463], [-6.555, -4.635, 5.463], [-10.925, -10.816, 5.463], [-6.555, -10.816, 5.463], [-8.743, -7.786, 7.599], [-2.205, -3.064, 7.621], [-4.362, -7.755, 7.638], [-4.385, -1.521, 7.647], [-6.54, -9.302, 7.653], [-6.55, -3.088, 7.65], [-10.94, -9.315, 7.673], [-8.738, -1.538, 7.688], [-8.753, -6.138, 9.664], [-2.194, -4.649, 9.774], [-6.533, -4.707, 9.806], [-4.352, -6.232, 9.808], [-8.761, -12.326, 9.814], [-13.106, -12.32, 9.861], [-6.567, -10.806, 9.869], [-10.931, -10.768, 9.94], [-8.786, -7.575, 11.865], [-2.204, -3.109, 11.947], [-4.384, -1.538, 11.931], [-6.485, -3.188, 11.976], [-6.65, -9.195, 12.039], [-8.642, -1.566, 12.06], [-10.952, -9.2, 12.157], [-4.457, -7.578, 12.17], [-6.932, -11.184, 13.922], [-2.354, -4.48, 14.046], [-10.42, -10.409, 14.33], [-7.402, -0.314, 14.353], [-7.589, -5.553, 14.34], [-8.83, -3.173, 14.417], [-5.851, -3.261, 14.463], [-8.735, -8.29, 14.486], [-4.638, -5.694, 14.504], [-4.335, -10.315, 14.551], [-4.663, -0.56, 14.566], [-6.017, -8.227, 14.63], [-11.109, -7.124, 14.695], [-2.365, -1.835, 14.763], [-6.699, -1.854, 16.551], [-6.688, -6.81, 16.668], [-2.32, -4.369, 16.658], [-11.062, -9.313, 16.685], [-6.703, -11.767, 16.691], [-8.2, -4.404, 16.608], [-12.613, -11.765, 16.648], [-9.466, -6.807, 16.626], [-5.194, -4.407, 16.672], [-0.725, -1.829, 16.634], [-8.087, -9.392, 16.688], [-3.924, -1.941, 16.694], [-3.862, -6.888, 16.718], [-9.607, -11.703, 16.696], [-5.164, -9.312, 16.763], [-7.397, -3.121, 18.786], [-3.017, -5.603, 18.834], [-7.412, -8.091, 18.834], [-11.76, -10.547, 18.86], [-3.052, -0.683, 18.822], [-1.579, -3.107, 18.808], [-5.985, -5.609, 18.869], [-10.308, -8.052, 18.82], [-5.992, -10.571, 18.887], [-5.984, -0.656, 18.82], [-4.51, -3.142, 18.87], [-8.866, -5.592, 18.857], [-4.495, -8.066, 18.911], [-8.873, -10.548, 18.895], [-8.874, -0.652, 18.862], [-3.77, -4.369, 21.029], [-8.143, -6.833, 21.038], [-3.788, -9.334, 21.037], [-8.147, -11.808, 21.035], [-8.123, -1.904, 21.032], [-6.694, -4.349, 21.023], [-11.053, -6.831, 21.027], [-6.691, -9.306, 21.045], [-11.062, -11.794, 21.032], [-2.31, -1.891, 21.027], [-9.598, -4.341, 21.019], [-5.236, -6.834, 21.065], [-9.596, -9.296, 21.033], [-5.22, -11.792, 21.051], [-5.247, -1.884, 21.032], [-7.418, -5.576, 23.222], [-3.007, -8.094, 23.175], [-7.426, -10.556, 23.221], [-7.428, -0.658, 23.237], [-3.036, -3.125, 23.207], [-10.335, -5.59, 23.203], [-5.976, -8.098, 23.243], [-10.303, -10.581, 23.204], [-1.594, -0.649, 23.222], [-5.942, -3.123, 23.224], [-4.508, -5.586, 23.208], [-8.869, -8.075, 23.214], [-4.494, -10.555, 23.226], [-4.494, -0.667, 23.227], [-8.863, -3.127, 23.221], [-3.845, -6.923, 25.307], [-8.152, -9.305, 25.419], [-12.46, -11.746, 25.462], [-3.767, -1.924, 25.405], [-8.086, -4.331, 25.457], [-6.671, -6.802, 25.382], [-11.08, -9.333, 25.333], [-6.69, -11.781, 25.414], [-6.678, -1.905, 25.425], [-2.274, -4.344, 25.38], [-9.561, -6.805, 25.375], [-5.29, -9.381, 25.457], [-9.628, -11.811, 25.431], [-0.808, -1.841, 25.391], [-5.225, -4.36, 25.424]]}, "structure_relaxed_in_r2scan": {"lattice_angstrom": [[-8.74, 0.0, 0.0], [-4.37, -12.361, 0.0], [4.079, 1.161, 44.213]], "species": ["Ge", "Ge", "Ge", "Ge", "Ge", "Ge", "Ge", "Ge", "Ge", "Ti", "Ti", "Ti", "Ge", "Ti", "Ti", "Ge", "Ge", "Ti", "Ti", "Ti", "Ge", "Ti", "Ti", "Ti", "Ge", "Ge", "Ge", "Ge", "Ge", "Al", "Sb", "Al", "Al", "Ti", "Al", "Sb", "Sb", "Sb", "Sb", "Sb", "Al", "Al", "Sb", "Sb", "Al", "Al", "Al", "Al", "Al", "Sb", "Sb", "Sb", "Al", "Sb", "Al", "Al", "Al", "Al", "Sb", "Sb", "Sb", "Sb", "Al", "Al", "Al", "Al", "Sb", "Sb", "Sb", "Sb", "Al", "Al", "Al", "Al", "Sb", "Sb", "Sb", "Sb", "Al", "Al", "Al", "Al", "Sb", "Sb", "Sb", "Sb", "Al", "Al", "Al", "Al", "Sb", "Sb", "Sb", "Sb", "Al", "Al", "Al", "Al", "Sb", "Sb", "Sb", "Sb", "Sb", "Al", "Sb", "Sb", "Al", "Al", "Al", "Sb", "Al", "Sb", "Sb", "Al", "Al", "Al", "Sb", "Sb", "Sb", "Al", "Sb", "Al", "Al", "Sb", "Al", "Sb", "Sb", "Ge", "Ge", "Ge", "Ge", "Ti", "Ge", "Ti", "Ti", "Ti", "Ti", "Ge", "Ge", "Ge", "Ti", "Ti", "Ti", "Ti", "Ti", "Ge", "Ge", "Ge", "Ge", "Ge", "Ge", "Ge", "Ge", "Ge", "Ge", "Ge", "Ge", "Ge", "Ge", "Ge", "Ge", "Ge", "Ge", "Ge", "Ge", "Ti", "Ti", "Ti", "Ti", "Ti", "Ge", "Ge", "Ge", "Ge", "Ge", "Ti", "Ti", "Ti", "Ti", "Ti", "Ge", "Ge", "Ge", "Ge", "Ge", "Ge", "Ge", "Ge", "Ge", "Ge", "Ge", "Ge", "Ge", "Ge", "Ge", "Ti", "Ti", "Ti", "Ti", "Ti", "Ge", "Ge", "Ge", "Ge", "Ge", "Ti", "Ti", "Ti", "Ti", "Ti", "Ge", "Ge", "Ge", "Ge", "Ge"], "cartesian_positions_angstrom": [[-7.273, -6.822, -16.679], [-5.799, -9.227, -16.663], [-11.527, -9.147, -16.62], [-5.576, -4.252, -16.586], [-7.148, -1.823, -16.552], [-7.185, -11.574, -16.485], [-1.283, -1.824, -16.428], [-9.992, -6.817, -16.465], [-9.996, -11.721, -16.356], [-4.209, -1.86, -16.544], [-4.237, -11.704, -16.532], [-8.631, -9.222, -16.558], [-2.703, -4.273, -16.392], [-4.304, -6.718, -16.567], [-8.5, -4.327, -16.515], [-6.536, -5.665, -14.645], [-4.91, -10.214, -14.542], [-11.038, -10.242, -14.456], [-1.937, -0.332, -14.372], [-6.593, -8.24, -14.409], [-7.715, -0.615, -14.315], [-6.455, -2.979, -14.384], [-4.22, -4.418, -14.198], [-10.564, -5.677, -14.254], [-9.272, -8.324, -14.14], [-2.056, -2.875, -13.96], [-3.797, -7.654, -14.156], [-4.35, -1.531, -13.999], [-8.532, -4.217, -13.62], [-8.196, -6.642, -12.623], [-6.67, -10.573, -12.273], [-5.476, -7.048, -12.23], [-0.146, -0.106, -12.114], [-10.981, -7.74, -12.14], [-8.775, -12.336, -12.082], [-5.922, -4.389, -11.891], [-11.048, -10.866, -11.81], [-2.752, -5.013, -11.691], [-8.747, -7.645, -10.032], [-8.75, -1.63, -9.908], [-6.62, -9.374, -9.853], [-2.199, -3.167, -9.835], [-4.445, -7.806, -9.821], [-4.239, -1.433, -9.818], [-6.423, -2.952, -9.711], [-10.932, -9.285, -9.701], [-8.753, -0.061, -7.704], [-8.755, -6.195, -7.708], [-4.395, -6.183, -7.66], [-6.567, -4.632, -7.642], [-2.2, -4.66, -7.628], [-6.543, -10.832, -7.63], [-8.706, -12.347, -7.61], [-10.926, -10.86, -7.589], [-6.555, -3.09, -5.463], [-2.185, -3.09, -5.463], [-6.555, -9.27, -5.463], [-10.925, -9.27, -5.463], [-8.74, -7.725, -5.463], [-4.37, -7.725, -5.463], [-4.37, -1.545, -5.463], [-8.74, -1.545, -5.463], [-4.37, 0.0, -3.278], [0.0, 0.0, -3.278], [-4.37, -6.18, -3.278], [-8.74, -6.18, -3.278], [-6.555, -4.635, -3.278], [-2.185, -4.635, -3.278], [-6.555, -10.816, -3.278], [-10.925, -10.816, -3.278], [-6.555, -9.27, -1.092], [-10.925, -9.27, -1.092], [-2.185, -3.09, -1.092], [-6.555, -3.09, -1.092], [-4.37, -1.545, -1.092], [-8.74, -1.545, -1.092], [-4.37, -7.725, -1.092], [-8.74, -7.725, -1.092], [-4.37, -6.18, 1.092], [-8.74, -6.18, 1.092], [0.0, 0.0, 1.092], [-4.37, 0.0, 1.092], [-6.555, -10.816, 1.092], [-10.925, -10.816, 1.092], [-2.185, -4.635, 1.092], [-6.555, -4.635, 1.092], [-2.185, -3.09, 3.278], [-6.555, -3.09, 3.278], [-10.925, -9.27, 3.278], [-6.555, -9.27, 3.278], [-4.37, -7.725, 3.278], [-8.74, -7.725, 3.278], [-8.74, -1.545, 3.278], [-4.37, -1.545, 3.278], [0.0, 0.0, 5.463], [-4.37, 0.0, 5.463], [-8.74, -6.18, 5.463], [-4.37, -6.18, 5.463], [-2.185, -4.635, 5.463], [-6.555, -4.635, 5.463], [-10.925, -10.816, 5.463], [-6.555, -10.816, 5.463], [-8.733, -7.752, 7.61], [-2.189, -3.078, 7.637], [-4.342, -7.728, 7.626], [-4.373, -1.536, 7.624], [-6.522, -9.251, 7.61], [-6.534, -3.097, 7.65], [-10.924, -9.288, 7.664], [-8.721, -1.558, 7.657], [-8.718, -6.133, 9.716], [-2.167, -4.638, 9.802], [-6.507, -4.668, 9.821], [-4.337, -6.212, 9.816], [-8.72, -12.29, 9.753], [-13.07, -12.337, 9.814], [-6.508, -10.817, 9.745], [-10.917, -10.764, 9.903], [-8.718, -7.662, 11.85], [-2.187, -3.104, 11.988], [-4.288, -1.42, 11.905], [-6.401, -3.019, 11.905], [-6.602, -9.286, 11.919], [-8.625, -1.519, 12.047], [-10.931, -9.212, 12.125], [-4.455, -7.609, 12.147], [-6.94, -11.088, 13.946], [-2.384, -4.491, 14.07], [-10.456, -10.363, 14.315], [-7.356, -0.334, 14.37], [-7.662, -5.549, 14.42], [-8.841, -3.177, 14.439], [-5.952, -3.429, 14.354], [-8.778, -8.24, 14.536], [-4.645, -5.734, 14.521], [-4.342, -10.303, 14.626], [-4.633, -0.542, 14.574], [-6.106, -8.208, 14.638], [-11.13, -7.175, 14.707], [-2.371, -1.843, 14.771], [-6.683, -1.883, 16.526], [-6.72, -6.803, 16.705], [-2.326, -4.359, 16.669], [-11.099, -9.324, 16.692], [-6.69, -11.774, 16.672], [-8.202, -4.41, 16.655], [-12.582, -11.772, 16.666], [-9.503, -6.825, 16.671], [-5.223, -4.398, 16.668], [-0.707, -1.837, 16.637], [-8.134, -9.386, 16.696], [-3.939, -1.948, 16.684], [-3.876, -6.881, 16.731], [-9.603, -11.723, 16.697], [-5.191, -9.287, 16.777], [-7.414, -3.116, 18.828], [-3.033, -5.6, 18.856], [-7.432, -8.106, 18.872], [-11.783, -10.557, 18.89], [-3.057, -0.692, 18.826], [-1.598, -3.104, 18.831], [-5.979, -5.605, 18.906], [-10.335, -8.065, 18.846], [-5.982, -10.572, 18.895], [-5.983, -0.666, 18.834], [-4.505, -3.144, 18.887], [-8.881, -5.605, 18.893], [-4.501, -8.069, 18.942], [-8.892, -10.554, 18.91], [-8.876, -0.656, 18.884], [-3.788, -4.369, 21.07], [-8.155, -6.839, 21.077], [-3.802, -9.334, 21.082], [-8.15, -11.808, 21.067], [-8.143, -1.896, 21.082], [-6.705, -4.354, 21.073], [-11.07, -6.843, 21.062], [-6.696, -9.315, 21.089], [-11.067, -11.804, 21.074], [-2.323, -1.896, 21.069], [-9.614, -4.352, 21.055], [-5.242, -6.844, 21.097], [-9.599, -9.314, 21.074], [-5.231, -11.804, 21.089], [-5.242, -1.898, 21.067], [-7.433, -5.591, 23.263], [-3.019, -8.099, 23.225], [-7.424, -10.568, 23.266], [-7.427, -0.653, 23.294], [-3.048, -3.129, 23.264], [-10.348, -5.596, 23.237], [-5.982, -8.09, 23.284], [-10.32, -10.574, 23.244], [-1.607, -0.656, 23.279], [-5.962, -3.117, 23.286], [-4.533, -5.596, 23.254], [-8.88, -8.08, 23.257], [-4.508, -10.556, 23.271], [-4.506, -0.663, 23.269], [-8.883, -3.133, 23.263], [-3.823, -6.914, 25.374], [-8.144, -9.32, 25.471], [-12.482, -11.744, 25.524], [-3.786, -1.917, 25.471], [-8.102, -4.334, 25.507], [-6.686, -6.811, 25.44], [-11.074, -9.332, 25.397], [-6.686, -11.768, 25.492], [-6.696, -1.904, 25.514], [-2.284, -4.368, 25.44], [-9.582, -6.82, 25.431], [-5.299, -9.365, 25.515], [-9.633, -11.803, 25.485], [-0.827, -1.869, 25.448], [-5.255, -4.365, 25.497]]}}], "notes_on_the_results": {"notes": ["the search could add or remove atoms at the chemical potentials given, as if from a reservoir, and the interface energy includes what that gained; had the two crystals been their only source, with pure elements left over, the same cells would give 1.29 J/m², or less if those elements reacted in turn"]}, "run_times": ["structure search with the learned potential PET-MAD, 7 runs (126 to 216 atoms): 928 to 1,175 s each on 16 vCPUs (AMD EPYC).", "r²SCAN relaxation in our DFT code, 2 runs (182 to 186 atoms): 325 to 348 s each on 16 vCPUs (AMD EPYC, Intel Xeon).", "r²SCAN single point in our DFT code (186 atoms): 271 s on 60 vCPUs (AMD EPYC).", "r²SCAN single point in our DFT code, 3 runs (182 to 216 atoms): 164 to 210 s each on 60 vCPUs (AMD EPYC).", "r²SCAN relaxation in our DFT code, 2 runs (215 to 216 atoms): 199 to 312 s each on 60 vCPUs (Intel Xeon)."]}